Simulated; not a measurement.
{"material": "TaC on Si(110)", "family": "metallic compounds on silicon and germanium", "design": {"semiconductor": "Si", "face": "(110)", "contact": "TaC"}, "name": "TaC on Si(110)", "semiconductor": "Si", "semiconductor_face": "(110)", "contact": "TaC", "contact_structure": "rock salt", "contact_space_group": "Fm-3m", "spin": "none, so any magnetic order is left out", "terminating_element": null, "segregated_element": null, "method": "Periodic cells of alternating semiconductor and contact, each with two interfaces and its own orientation of the contact, which takes the strain. The learned potential PET-MAD chose each cell's endings and arrangement. Our DFT code then relaxed all but the semiconductor's middle in r²SCAN (PAW, 480 eV). A barrier joins r²SCAN's Fermi level to the bulk's HSE06 band edges through the electrostatic potential in that middle, with spin–orbit coupling in the valence edge. It and the interface energy are means of the cell's two interfaces. The interface energy is against the bulk semiconductor and the strained contact, whose strain energy is the learned potential's, at the chemical potentials given, which are in the middle of any range that is left free, and against the pure element for any added atoms. That with no reservoir has each cell at the potentials that favour it least, of those that the two crystals allow. A relaxation has settled once its forces are under 0.12 eV/Å and the next step promises under 0.03 eV, or once they are under 0.35 eV/Å and two steps have gained under 0.03 eV.", "check_against_measurements": {"summary": "This method failed its comparison with measurements on such contacts. Against published barriers of 12 compound contacts on Si and Ge, half of them sputtered nitrides and most with one reading, it was 0.30 eV off (root mean square). The difference between two contacts was 0.36 eV off, which is worse than the 0.26 eV of predicting none, and had the right sign in only 7 of 18 pairs that differ by 0.2 eV or more. Three of the nitrides, including the worst miss, had an amorphous layer at the interface, which the calculation lacks, but it fails without them too. SiGe and interface energies are unchecked. So these values are this method's, and aren't known to be a real contact's.", "properties": {}}, "notes": ["every interface is clean and at 0 K; the search lets the outer 3 to 4 Å of each crystal mix, which for a reactive metal can take up most or all of the contact, as that may be only 11 Å thick", "the search is short and can miss the lowest arrangement, and the barriers have no image lowering or band bending", "the k-mesh is shifted to leave out the zone's centre, so states at a band's very edge aren't sampled; a negative barrier means that the Fermi level lies in the band, and its size is rough", "VASP supplied the band edges' small steps from the k-mesh to the true extrema, and the spin–orbit shift"], "electron_barrier_eV": 0.43, "hole_barrier_eV": 0.69, "hse06_band_gap_eV": 1.12, "interface_energy_J_per_m2": 1.03, "interface_energy_with_no_reservoir_J_per_m2": 1.8, "values_are": "means over the cells", "cells_without_a_result": 0, "barrier_standard_error_eV": 0.12, "barrier_standard_error_is": "from these cells' scatter", "chemical_potentials_against_the_elements_eV": {"Si": 0.0, "Ta": -0.74, "C": -0.74}, "cells": [{"contact_face": "(111)", "contact_strains_percent": [-0.5, -2.5], "area_angstrom2": 83.7, "formula": "C50Si104Ta60", "electron_barrier_eV": 0.27, "hole_barrier_eV": 0.85, "interface_energy_J_per_m2": 0.81, "k_mesh": [6, 2, 1], "largest_force_eV_per_angstrom": 0.198, "relaxation_settled": true, "thickest_mixed_layer_angstrom": 0.0, "contact_atoms": 110, "contact_atoms_over_3.6_angstrom_from_the_semiconductors": 78, "structure_from_the_learned_potential": {"lattice_angstrom": [[0.0, 5.44, 0.0], [-15.386, 0.0, 0.0], [-4.961, -1.904, 40.384]], "species": ["Ta", "Ta", "Ta", "Ta", "Ta", "Ta", "Ta", "Ta", "Ta", "Ta", "C", "C", "C", "C", "C", "C", "C", "C", "C", "C", "Ta", "Ta", "Ta", "Ta", "Ta", "Ta", "Ta", "Ta", "Ta", "Ta", "Si", "Si", "Si", "Si", "Si", "Si", "Si", "Si", "Si", "Si", "Si", "Si", "Si", "Si", "Si", "Si", "Si", "Si", "Si", "Si", "Si", "Si", "Si", "Si", "Si", "Si", "Si", "Si", "Si", "Si", "Si", "Si", "Si", "Si", "Si", "Si", "Si", "Si", "Si", "Si", "Si", "Si", "Si", "Si", "Si", "Si", "Si", "Si", "Si", "Si", "Si", "Si", "Si", "Si", "Si", "Si", "Si", "Si", "Si", "Si", "Si", "Si", "Si", "Si", "Si", "Si", "Si", "Si", "Si", "Si", "Si", "Si", "Si", "Si", "Si", "Si", "Si", "Si", "Si", "Si", "Si", "Si", "Si", "Si", "Si", "Si", "Si", "Si", "Si", "Si", "Si", "Si", "Si", "Si", "Si", "Si", "Si", "Si", "Si", "Si", "Si", "Si", "Si", "Si", "Ta", "Ta", "Ta", "Ta", "Ta", "Ta", "Ta", "Ta", "Ta", "Ta", "C", "C", "C", "C", "C", "C", "C", "C", "C", "C", "Ta", "Ta", "Ta", "Ta", "Ta", "Ta", "Ta", "Ta", "Ta", "Ta", "C", "C", "C", "C", "C", "C", "C", "C", "C", "C", "Ta", "Ta", "Ta", "Ta", "Ta", "Ta", "Ta", "Ta", "Ta", "Ta", "C", "C", "C", "C", "C", "C", "C", "C", "C", "C", "Ta", "Ta", "Ta", "Ta", "Ta", "Ta", "Ta", "Ta", "Ta", "Ta", "C", "C", "C", "C", "C", "C", "C", "C", "C", "C"], "cartesian_positions_angstrom": [[-2.694, 4.387, -16.267], [-8.873, 4.397, -16.265], [-7.314, 1.635, -16.276], [-4.247, 1.633, -16.273], [-1.154, 1.656, -16.249], [-5.785, 4.391, -16.264], [-10.413, 1.666, -16.246], [-11.951, 4.425, -16.218], [-14.99, 4.429, -16.216], [-13.473, 1.674, -16.18], [-5.788, 2.571, -15.023], [-8.85, 2.544, -14.992], [-4.269, 5.278, -14.99], [-7.294, 5.276, -14.988], [-2.716, 2.539, -14.99], [-1.178, 5.341, -14.936], [-15.015, 2.582, -14.917], [-10.394, 5.352, -14.924], [-11.94, 2.582, -14.909], [-13.47, 5.346, -14.874], [-10.383, 3.507, -13.826], [-1.192, 3.502, -13.824], [-4.256, 3.46, -13.801], [-7.322, 3.458, -13.781], [-8.805, 0.76, -13.749], [-2.754, 0.756, -13.743], [-13.467, 3.555, -13.673], [-5.78, 0.796, -13.685], [-15.041, 0.776, -13.63], [-11.915, 0.788, -13.63], [-10.092, 2.064, -11.78], [-1.254, 1.993, -11.763], [-4.474, 4.946, -11.719], [-7.061, 4.957, -11.711], [-11.675, 4.171, -11.701], [-15.233, 4.124, -11.671], [-5.769, 2.812, -11.674], [-13.697, 2.043, -11.635], [-9.698, 1.305, -9.618], [-1.817, 1.277, -9.616], [-11.55, 5.27, -9.601], [-3.896, 0.21, -9.589], [-7.631, 0.212, -9.577], [-15.357, 5.246, -9.572], [-5.764, 1.662, -9.56], [-13.458, 1.176, -9.511], [-3.82, 4.161, -7.733], [-7.704, 4.163, -7.727], [-1.922, 2.712, -7.731], [-9.608, 2.726, -7.725], [-13.455, 2.629, -7.658], [-11.554, 3.998, -7.656], [-15.363, 3.98, -7.64], [-5.763, 2.878, -7.62], [-13.458, 1.312, -5.735], [-9.611, 1.373, -5.782], [-5.765, 1.388, -5.781], [-1.922, 1.369, -5.781], [-11.527, -0.017, -5.773], [-7.699, 0.026, -5.766], [-3.834, 0.022, -5.769], [-0.006, -0.018, -5.771], [-11.539, 4.08, -3.846], [-7.693, 4.08, -3.846], [-3.846, 4.08, -3.846], [0.0, 4.08, -3.846], [-9.616, 2.72, -3.846], [-5.77, 2.72, -3.846], [-1.923, 2.72, -3.846], [-13.462, 2.72, -3.846], [-9.616, 1.36, -1.923], [-5.77, 1.36, -1.923], [-1.923, 1.36, -1.923], [-13.462, 1.36, -1.923], [-7.693, 0.0, -1.923], [-3.846, 0.0, -1.923], [0.0, 0.0, -1.923], [-11.539, 0.0, -1.923], [-7.693, 4.08, 0.0], [-3.846, 4.08, 0.0], [0.0, 4.08, 0.0], [-11.539, 4.08, 0.0], [-5.77, 2.72, 0.0], [-1.923, 2.72, 0.0], [-13.462, 2.72, 0.0], [-9.616, 2.72, 0.0], [-5.77, 1.36, 1.923], [-1.923, 1.36, 1.923], [-13.462, 1.36, 1.923], [-9.616, 1.36, 1.923], [-3.846, 0.0, 1.923], [0.0, 0.0, 1.923], [-11.539, 0.0, 1.923], [-7.693, 0.0, 1.923], [-3.846, 4.08, 3.846], [0.0, 4.08, 3.846], [-11.539, 4.08, 3.846], [-7.693, 4.08, 3.846], [-1.923, 2.72, 3.846], [-13.462, 2.72, 3.846], [-9.616, 2.72, 3.846], [-5.77, 2.72, 3.846], [-1.935, 1.376, 5.772], [-13.458, 1.378, 5.771], [-9.628, 1.339, 5.769], [-5.764, 1.334, 5.766], [-0.005, 0.046, 5.736], [-11.54, -0.008, 5.781], [-7.698, -0.028, 5.782], [-3.851, -0.013, 5.782], [-7.7, 3.924, 7.625], [-13.485, 2.824, 7.636], [-1.908, 2.8, 7.655], [-15.394, 4.171, 7.662], [-3.853, 4.072, 7.725], [-11.54, 4.09, 7.731], [-5.758, 2.638, 7.726], [-9.644, 2.64, 7.733], [-15.391, 0.183, 9.517], [-7.701, 5.14, 9.566], [-13.492, 1.554, 9.562], [-5.828, 1.146, 9.574], [-9.569, 1.154, 9.591], [-1.913, 1.527, 9.6], [-3.765, 0.048, 9.621], [-11.646, 0.083, 9.618], [-15.086, 4.77, 11.64], [-7.69, 3.986, 11.681], [-13.606, 2.669, 11.668], [-6.391, 1.844, 11.708], [-1.775, 2.612, 11.705], [-8.976, 1.85, 11.72], [-12.246, 4.812, 11.761], [-3.356, 4.736, 11.783], [-1.536, 0.578, 13.629], [-13.795, 0.592, 13.639], [-7.671, 0.569, 13.687], [-15.369, 3.249, 13.676], [-10.702, 0.609, 13.747], [-4.645, 0.605, 13.752], [-6.13, 3.345, 13.783], [-9.194, 3.342, 13.808], [-12.26, 3.305, 13.824], [-3.062, 3.298, 13.828], [-15.367, 1.457, 14.88], [-1.508, 4.218, 14.914], [-3.056, 1.45, 14.926], [-13.82, 4.218, 14.924], [-12.27, 1.463, 14.942], [-10.734, 4.261, 14.991], [-6.154, 1.524, 14.991], [-9.181, 1.52, 14.994], [-4.597, 4.255, 14.993], [-7.661, 4.228, 15.028], [-15.359, 5.125, 16.183], [-13.84, 2.373, 16.219], [-1.496, 2.376, 16.22], [-3.032, 5.131, 16.245], [-7.661, 2.406, 16.267], [-12.29, 5.143, 16.252], [-9.201, 5.166, 16.274], [-6.131, 5.164, 16.276], [-4.573, 2.402, 16.267], [-10.751, 2.412, 16.27], [-3.033, 3.319, 17.556], [-1.502, 0.602, 17.557], [-6.114, 3.335, 17.575], [-4.573, 0.609, 17.576], [-9.21, 3.34, 17.58], [-7.663, 0.617, 17.606], [-12.302, 3.325, 17.557], [-10.752, 0.618, 17.58], [-15.362, 3.323, 17.537], [-13.835, 0.602, 17.562], [-6.11, 1.53, 18.921], [-4.571, 4.247, 18.906], [-9.208, 1.534, 18.921], [-7.658, 4.244, 18.92], [-12.294, 1.532, 18.902], [-10.755, 4.252, 18.905], [-15.364, 1.526, 18.891], [-13.833, 4.243, 18.886], [-3.039, 1.528, 18.904], [-1.506, 4.242, 18.887], [-4.571, 2.446, 20.199], [-3.039, 5.165, 20.197], [-7.653, 2.44, 20.198], [-6.107, 5.163, 20.198], [-10.755, 2.452, 20.19], [-9.204, 5.167, 20.194], [-13.837, 2.447, 20.188], [-12.3, 5.17, 20.189], [-1.512, 2.446, 20.194], [-15.37, 5.168, 20.189], [-7.65, 0.641, 21.482], [-6.112, 3.363, 21.483], [-10.748, 0.65, 21.467], [-9.198, 3.36, 21.464], [-13.836, 0.646, 21.48], [-12.297, 3.364, 21.464], [-1.515, 0.652, 21.5], [-15.368, 3.367, 21.48], [-4.573, 0.651, 21.501], [-3.043, 3.368, 21.494], [-6.106, 1.569, 22.831], [-4.573, 4.291, 22.827], [-9.197, 1.553, 22.808], [-7.656, 4.275, 22.808], [-12.295, 1.558, 22.812], [-10.745, 4.274, 22.781], [-15.376, 1.575, 22.831], [-13.835, 4.284, 22.811], [-3.046, 1.571, 22.85], [-1.521, 4.291, 22.83]]}, "structure_relaxed_in_r2scan": {"lattice_angstrom": [[0.0, 5.44, 0.0], [-15.386, 0.0, 0.0], [-5.03, -1.896, 40.453]], "species": ["Ta", "Ta", "Ta", "Ta", "Ta", "Ta", "Ta", "Ta", "Ta", "Ta", "C", "C", "C", "C", "C", "C", "C", "C", "C", "C", "Ta", "Ta", "Ta", "Ta", "Ta", "Ta", "Ta", "Ta", "Ta", "Ta", "Si", "Si", "Si", "Si", "Si", "Si", "Si", "Si", "Si", "Si", "Si", "Si", "Si", "Si", "Si", "Si", "Si", "Si", "Si", "Si", "Si", "Si", "Si", "Si", "Si", "Si", "Si", "Si", "Si", "Si", "Si", "Si", "Si", "Si", "Si", "Si", "Si", "Si", "Si", "Si", "Si", "Si", "Si", "Si", "Si", "Si", "Si", "Si", "Si", "Si", "Si", "Si", "Si", "Si", "Si", "Si", "Si", "Si", "Si", "Si", "Si", "Si", "Si", "Si", "Si", "Si", "Si", "Si", "Si", "Si", "Si", "Si", "Si", "Si", "Si", "Si", "Si", "Si", "Si", "Si", "Si", "Si", "Si", "Si", "Si", "Si", "Si", "Si", "Si", "Si", "Si", "Si", "Si", "Si", "Si", "Si", "Si", "Si", "Si", "Si", "Si", "Si", "Si", "Si", "Ta", "Ta", "Ta", "Ta", "Ta", "Ta", "Ta", "Ta", "Ta", "Ta", "C", "C", "C", "C", "C", "C", "C", "C", "C", "C", "Ta", "Ta", "Ta", "Ta", "Ta", "Ta", "Ta", "Ta", "Ta", "Ta", "C", "C", "C", "C", "C", "C", "C", "C", "C", "C", "Ta", "Ta", "Ta", "Ta", "Ta", "Ta", "Ta", "Ta", "Ta", "Ta", "C", "C", "C", "C", "C", "C", "C", "C", "C", "C", "Ta", "Ta", "Ta", "Ta", "Ta", "Ta", "Ta", "Ta", "Ta", "Ta", "C", "C", "C", "C", "C", "C", "C", "C", "C", "C"], "cartesian_positions_angstrom": [[-2.664, 4.353, -16.296], [-8.837, 4.344, -16.292], [-7.283, 1.636, -16.309], [-4.204, 1.636, -16.308], [-1.128, 1.653, -16.298], [-5.738, 4.366, -16.335], [-10.367, 1.645, -16.307], [-11.901, 4.38, -16.271], [-14.966, 4.394, -16.267], [-13.45, 1.674, -16.25], [-5.741, 2.534, -15.046], [-8.809, 2.528, -15.016], [-4.217, 5.264, -15.02], [-7.256, 5.244, -15.037], [-2.687, 2.533, -15.009], [-1.154, 5.326, -14.995], [-14.992, 2.582, -14.979], [-10.357, 5.303, -14.985], [-11.9, 2.587, -14.964], [-13.437, 5.324, -14.961], [-10.348, 3.441, -13.806], [-1.167, 3.502, -13.859], [-4.24, 3.452, -13.828], [-7.258, 3.441, -13.841], [-8.782, 0.735, -13.804], [-2.69, 0.762, -13.785], [-13.454, 3.524, -13.738], [-5.744, 0.716, -13.742], [-15.007, 0.774, -13.731], [-11.867, 0.762, -13.758], [-10.108, 1.79, -11.842], [-1.113, 2.0, -11.76], [-4.546, 4.888, -11.696], [-7.108, 4.917, -11.723], [-11.415, 4.617, -11.786], [-15.221, 4.148, -11.686], [-5.777, 2.786, -11.687], [-13.987, 2.056, -11.639], [-9.698, 1.329, -9.589], [-1.825, 1.286, -9.64], [-11.541, 5.313, -9.546], [-3.892, 0.182, -9.599], [-7.652, 0.179, -9.573], [-15.354, 5.26, -9.568], [-5.774, 1.622, -9.578], [-13.463, 1.215, -9.536], [-3.823, 4.147, -7.736], [-7.694, 4.154, -7.714], [-1.931, 2.698, -7.735], [-9.601, 2.739, -7.706], [-13.471, 2.629, -7.657], [-11.564, 3.99, -7.641], [-15.378, 3.98, -7.642], [-5.762, 2.852, -7.632], [-13.462, 1.312, -5.733], [-9.612, 1.369, -5.778], [-5.764, 1.377, -5.782], [-1.927, 1.363, -5.782], [-11.531, -0.017, -5.769], [-7.697, 0.022, -5.765], [-3.836, 0.011, -5.774], [-0.008, -0.021, -5.773], [-11.539, 4.08, -3.846], [-7.693, 4.08, -3.846], [-3.846, 4.08, -3.846], [0.0, 4.08, -3.846], [-9.616, 2.72, -3.846], [-5.77, 2.72, -3.846], [-1.923, 2.72, -3.846], [-13.462, 2.72, -3.846], [-9.616, 1.36, -1.923], [-5.77, 1.36, -1.923], [-1.923, 1.36, -1.923], [-13.462, 1.36, -1.923], [-7.693, 0.0, -1.923], [-3.846, 0.0, -1.923], [0.0, 0.0, -1.923], [-11.539, 0.0, -1.923], [-7.693, 4.08, 0.0], [-3.846, 4.08, 0.0], [0.0, 4.08, 0.0], [-11.539, 4.08, 0.0], [-5.77, 2.72, 0.0], [-1.923, 2.72, 0.0], [-13.462, 2.72, 0.0], [-9.616, 2.72, 0.0], [-5.77, 1.36, 1.923], [-1.923, 1.36, 1.923], [-13.462, 1.36, 1.923], [-9.616, 1.36, 1.923], [-3.846, 0.0, 1.923], [0.0, 0.0, 1.923], [-11.539, 0.0, 1.923], [-7.693, 0.0, 1.923], [-3.846, 4.08, 3.846], [0.0, 4.08, 3.846], [-11.539, 4.08, 3.846], [-7.693, 4.08, 3.846], [-1.923, 2.72, 3.846], [-13.462, 2.72, 3.846], [-9.616, 2.72, 3.846], [-5.77, 2.72, 3.846], [-1.934, 1.374, 5.767], [-13.456, 1.38, 5.774], [-9.628, 1.348, 5.775], [-5.77, 1.335, 5.762], [-0.002, 0.045, 5.737], [-11.537, -0.004, 5.784], [-7.701, -0.021, 5.783], [-3.854, -0.011, 5.779], [-7.704, 3.945, 7.634], [-13.474, 2.82, 7.645], [-1.902, 2.807, 7.638], [-15.381, 4.172, 7.666], [-3.869, 4.049, 7.699], [-11.536, 4.103, 7.74], [-5.775, 2.638, 7.712], [-9.644, 2.653, 7.737], [-15.388, 0.147, 9.545], [-7.693, 5.18, 9.579], [-13.498, 1.547, 9.575], [-5.813, 1.178, 9.576], [-9.574, 1.183, 9.605], [-1.938, 1.472, 9.534], [-3.774, 0.013, 9.583], [-11.643, 0.079, 9.644], [-14.859, 4.758, 11.653], [-7.68, 4.022, 11.69], [-13.632, 2.654, 11.697], [-6.36, 1.895, 11.721], [-2.167, 2.105, 11.784], [-8.914, 1.919, 11.701], [-12.348, 4.804, 11.764], [-3.339, 5.024, 11.841], [-1.574, 0.596, 13.766], [-13.83, 0.6, 13.739], [-7.702, 0.653, 13.746], [-15.372, 3.29, 13.757], [-10.758, 0.605, 13.791], [-4.656, 0.639, 13.803], [-6.189, 3.368, 13.843], [-9.207, 3.355, 13.834], [-12.281, 3.305, 13.864], [-3.098, 3.371, 13.808], [-15.394, 1.485, 14.971], [-1.545, 4.219, 14.976], [-3.086, 1.504, 14.993], [-13.843, 4.224, 14.988], [-12.292, 1.482, 15.003], [-10.76, 4.274, 15.014], [-6.188, 1.563, 15.039], [-9.23, 1.543, 15.025], [-4.638, 4.283, 15.019], [-7.706, 4.274, 15.05], [-15.382, 5.133, 16.261], [-13.864, 2.414, 16.279], [-1.544, 2.427, 16.276], [-3.08, 5.161, 16.314], [-7.707, 2.441, 16.338], [-12.322, 5.152, 16.301], [-9.244, 5.171, 16.313], [-6.164, 5.172, 16.313], [-4.61, 2.465, 16.295], [-10.782, 2.454, 16.304], [-3.075, 3.351, 17.609], [-1.536, 0.627, 17.607], [-6.154, 3.366, 17.623], [-4.612, 0.638, 17.621], [-9.242, 3.362, 17.626], [-7.701, 0.635, 17.637], [-12.324, 3.344, 17.615], [-10.787, 0.633, 17.619], [-15.394, 3.343, 17.599], [-13.865, 0.62, 17.612], [-6.15, 1.556, 18.971], [-4.616, 4.247, 18.974], [-9.24, 1.553, 18.968], [-7.701, 4.267, 18.975], [-12.322, 1.541, 18.957], [-10.772, 4.254, 18.972], [-15.403, 1.539, 18.958], [-13.86, 4.24, 18.964], [-3.076, 1.554, 18.966], [-1.548, 4.249, 18.961], [-4.614, 2.458, 20.237], [-3.082, 5.181, 20.232], [-7.69, 2.463, 20.226], [-6.154, 5.18, 20.231], [-10.786, 2.448, 20.233], [-9.238, 5.175, 20.229], [-13.864, 2.452, 20.223], [-12.324, 5.171, 20.228], [-1.546, 2.455, 20.231], [-15.395, 5.169, 20.228], [-7.706, 0.657, 21.487], [-6.155, 3.368, 21.501], [-10.777, 0.642, 21.482], [-9.235, 3.358, 21.491], [-13.86, 0.664, 21.486], [-12.326, 3.356, 21.489], [-1.545, 0.661, 21.501], [-15.401, 3.358, 21.492], [-4.615, 0.672, 21.498], [-3.075, 3.37, 21.504], [-6.152, 1.568, 22.846], [-4.612, 4.29, 22.848], [-9.235, 1.549, 22.832], [-7.689, 4.277, 22.84], [-12.323, 1.545, 22.834], [-10.775, 4.276, 22.821], [-15.402, 1.559, 22.85], [-13.865, 4.274, 22.838], [-3.083, 1.568, 22.864], [-1.556, 4.283, 22.854]]}}, {"contact_face": "(111)", "contact_strains_percent": [1.6, -0.5], "area_angstrom2": 104.6, "formula": "C60Si133Ta73", "electron_barrier_eV": 0.35, "hole_barrier_eV": 0.77, "interface_energy_J_per_m2": 1.07, "k_mesh": [4, 2, 1], "largest_force_eV_per_angstrom": 0.094, "relaxation_settled": true, "thickest_mixed_layer_angstrom": 0.2, "contact_atoms": 133, "contact_atoms_over_3.6_angstrom_from_the_semiconductors": 93, "structure_from_the_learned_potential": {"lattice_angstrom": [[-7.693, 5.44, 0.0], [-3.846, -10.879, 0.0], [2.905, -4.272, 40.173]], "species": ["Ta", "Ta", "Ta", "Ta", "Ta", "Ta", "Ta", "Ta", "Ta", "Ta", "Ta", "Ta", "C", "C", "C", "C", "C", "C", "C", "C", "C", "C", "C", "C", "Ta", "Ta", "Ta", "Ta", "Ta", "Ta", "Ta", "Ta", "Ta", "Ta", "Ta", "Ta", "Si", "Si", "Si", "Si", "Si", "Si", "Si", "Si", "Si", "Si", "Si", "Si", "Si", "Si", "Si", "Si", "Si", "Si", "Si", "Si", "Si", "Si", "Si", "Si", "Si", "Si", "Si", "Si", "Si", "Si", "Si", "Si", "Si", "Si", "Si", "Si", "Si", "Si", "Si", "Si", "Si", "Si", "Si", "Si", "Si", "Si", "Si", "Si", "Si", "Si", "Si", "Si", "Si", "Si", "Si", "Si", "Si", "Si", "Si", "Si", "Si", "Si", "Si", "Si", "Si", "Si", "Si", "Si", "Si", "Si", "Si", "Si", "Si", "Si", "Si", "Si", "Si", "Si", "Si", "Si", "Si", "Si", "Si", "Si", "Si", "Si", "Si", "Si", "Si", "Si", "Si", "Si", "Si", "Si", "Si", "Si", "Si", "Si", "Si", "Si", "Si", "Si", "Si", "Si", "Si", "Si", "Si", "Si", "Si", "Si", "Si", "Si", "Si", "Si", "Si", "Si", "Si", "Si", "Si", "Si", "Si", "Si", "Ta", "Si", "Si", "Si", "Si", "Si", "Si", "Si", "Si", "Si", "Si", "Si", "Ta", "Ta", "Ta", "Ta", "Ta", "Ta", "Ta", "Ta", "Ta", "Ta", "Ta", "Ta", "C", "C", "C", "C", "C", "C", "C", "C", "C", "C", "C", "C", "Ta", "Ta", "Ta", "Ta", "Ta", "Ta", "Ta", "Ta", "Ta", "Ta", "Ta", "Ta", "C", "C", "C", "C", "C", "C", "C", "C", "C", "C", "C", "C", "Ta", "Ta", "Ta", "Ta", "Ta", "Ta", "Ta", "Ta", "Ta", "Ta", "Ta", "Ta", "C", "C", "C", "C", "C", "C", "C", "C", "C", "C", "C", "C", "Ta", "Ta", "Ta", "Ta", "Ta", "Ta", "Ta", "Ta", "Ta", "Ta", "Ta", "Ta", "C", "C", "C", "C", "C", "C", "C", "C", "C", "C", "C", "C"], "cartesian_positions_angstrom": [[-5.61, 3.478, -16.243], [-6.505, -5.995, -16.235], [-3.967, -7.854, -16.223], [-3.018, 1.679, -16.221], [-3.353, -1.476, -16.21], [-8.477, 2.124, -16.192], [-9.115, -4.214, -16.2], [-6.22, -2.835, -16.189], [-8.784, -1.033, -16.173], [-5.906, 0.314, -16.176], [-0.479, -0.154, -16.184], [-3.67, -4.634, -16.164], [-7.602, -7.509, -14.986], [-6.66, 1.968, -14.946], [-4.698, -6.152, -14.941], [-9.856, -2.572, -14.935], [-7.28, -4.338, -14.937], [-10.2, -5.746, -14.942], [-5.048, -9.352, -14.937], [-4.1, 0.165, -14.915], [-6.953, -1.151, -14.89], [-1.531, -1.634, -14.887], [-1.86, -4.828, -14.87], [-4.444, -2.993, -14.872], [-8.349, -5.896, -13.84], [-4.815, 1.883, -13.795], [-5.746, -7.668, -13.797], [-2.585, -3.114, -13.764], [-2.933, -6.384, -13.758], [-8.009, -2.67, -13.746], [-10.943, -4.064, -13.754], [-2.307, 0.06, -13.732], [-7.331, 3.623, -13.715], [-5.121, -1.35, -13.693], [-7.738, 0.527, -13.674], [-5.552, -4.54, -13.668], [-5.312, 3.699, -11.776], [-0.678, -0.592, -11.729], [-6.816, -6.104, -11.73], [-3.254, -1.368, -11.709], [-6.958, -8.611, -11.713], [-4.199, -8.156, -11.717], [-9.547, -3.076, -11.708], [-6.388, 1.601, -11.701], [-4.327, -5.811, -11.676], [-5.921, -2.787, -11.668], [-1.13, -3.092, -11.646], [-7.724, -1.15, -11.619], [-3.751, -0.201, -9.641], [-2.042, 1.455, -9.677], [-9.552, -4.106, -9.627], [-3.903, -10.74, -9.625], [-1.748, -4.077, -9.572], [-7.526, -5.324, -9.592], [-3.841, -5.143, -9.526], [-5.788, 1.021, -9.539], [-5.75, -3.796, -9.502], [-7.748, -0.236, -9.443], [-5.758, 2.692, -7.814], [-3.852, -6.754, -7.769], [-7.67, 4.098, -7.765], [-9.662, -2.752, -7.69], [-7.697, -6.779, -7.747], [-5.792, -8.103, -7.744], [-1.858, -2.719, -7.668], [-3.781, -1.378, -7.631], [-5.75, -2.63, -7.537], [-7.745, -1.452, -7.518], [-5.764, -4.117, -5.74], [-5.754, 1.392, -5.81], [-1.92, -4.08, -5.756], [-5.743, -9.488, -5.806], [-9.644, -4.094, -5.762], [-3.816, 0.037, -5.761], [-7.715, -5.448, -5.788], [-0.001, -0.022, -5.791], [-3.837, -5.459, -5.783], [-7.692, 0.036, -5.726], [-3.846, -1.36, -3.846], [-7.693, -6.8, -3.846], [-7.693, 4.08, -3.846], [-3.846, -6.8, -3.846], [-7.693, -1.36, -3.846], [-5.77, -8.159, -3.846], [-5.77, -2.72, -3.846], [-9.616, -2.72, -3.846], [-1.923, -2.72, -3.846], [-5.77, 2.72, -3.846], [-5.77, -9.519, -1.923], [-5.77, -4.08, -1.923], [-9.616, -4.08, -1.923], [-1.923, -4.08, -1.923], [-5.77, 1.36, -1.923], [-3.846, -5.44, -1.923], [-3.846, 0.0, -1.923], [-7.693, 0.0, -1.923], [0.0, 0.0, -1.923], [-7.693, -5.44, -1.923], [-3.846, -6.8, 0.0], [-3.846, -1.36, 0.0], [-7.693, -1.36, 0.0], [-7.693, 4.08, 0.0], [-7.693, -6.8, 0.0], [-1.923, -2.72, 0.0], [-5.77, -8.159, 0.0], [-5.77, 2.72, 0.0], [-9.616, -2.72, 0.0], [-5.77, -2.72, 0.0], [-1.923, -4.08, 1.923], [-5.77, -9.519, 1.923], [-5.77, 1.36, 1.923], [-9.616, -4.08, 1.923], [-5.77, -4.08, 1.923], [0.0, 0.0, 1.923], [-3.846, -5.44, 1.923], [-7.693, -5.44, 1.923], [-7.693, 0.0, 1.923], [-3.846, 0.0, 1.923], [-7.693, 4.08, 3.846], [-3.846, -6.8, 3.846], [-7.693, -6.8, 3.846], [-7.693, -1.36, 3.846], [-3.846, -1.36, 3.846], [-9.616, -2.72, 3.846], [-1.923, -2.72, 3.846], [-5.77, -2.72, 3.846], [-5.77, 2.72, 3.846], [-5.77, -8.159, 3.846], [-9.632, -4.077, 5.777], [-1.91, -4.085, 5.77], [-5.786, -4.095, 5.764], [-5.77, 1.385, 5.794], [-5.766, -9.547, 5.756], [-7.673, 0.015, 5.753], [-0.001, -0.033, 5.802], [-3.856, 0.003, 5.758], [-7.718, -5.439, 5.761], [-3.851, -5.431, 5.777], [-3.81, -1.423, 7.627], [-7.703, -6.839, 7.643], [-9.601, -2.637, 7.65], [-5.796, -8.17, 7.651], [-5.779, -2.699, 7.663], [-3.892, -6.818, 7.675], [-7.693, -1.311, 7.686], [-1.915, -2.764, 7.719], [-5.784, 2.704, 7.771], [-7.697, 4.092, 7.79], [-3.791, -0.076, 9.497], [-7.745, -5.474, 9.528], [-3.823, -10.617, 9.55], [-9.515, -3.962, 9.543], [-5.758, 1.217, 9.62], [-5.849, -9.425, 9.616], [-5.703, -3.968, 9.62], [-2.077, -4.155, 9.626], [-7.783, 0.014, 9.631], [-3.911, -5.635, 9.7], [-6.136, -5.416, 11.612], [-7.714, -1.174, 11.633], [-7.142, 4.942, 11.659], [-8.59, -6.561, 11.653], [-3.482, -0.924, 11.656], [-4.934, 1.958, 11.674], [-5.999, -8.204, 11.674], [-2.25, -3.025, 11.675], [-8.557, -3.489, 11.694], [-5.67, -2.496, 11.692], [-3.759, -6.944, 11.731], [-7.584, 2.629, 11.835], [-3.467, 0.86, 13.658], [-9.323, -1.878, 13.673], [-0.89, -1.022, 13.764], [-9.533, -5.05, 13.744], [-4.445, -8.677, 13.77], [-3.821, -2.357, 13.786], [-8.895, 1.337, 13.794], [-6.375, -0.6, 13.812], [-7.02, -6.858, 13.843], [-6.664, -3.737, 13.835], [-4.161, -5.531, 13.848], [-6.044, 2.632, 13.904], [-1.657, 0.67, 14.886], [-10.302, -3.389, 14.914], [-2.297, -5.66, 14.924], [-4.52, -0.659, 14.92], [-7.464, -2.031, 14.943], [-6.8, 4.339, 14.97], [-1.969, -2.501, 14.967], [-7.09, 1.09, 14.974], [-5.168, -7.045, 14.991], [-4.188, 2.468, 14.991], [-7.776, -5.208, 15.009], [-4.863, -3.844, 15.006], [-2.719, -0.818, 16.189], [-3.686, -10.324, 16.218], [-8.2, -0.38, 16.227], [-8.51, -3.513, 16.225], [-5.247, 0.959, 16.233], [-6.235, -8.582, 16.239], [-3.031, -4.008, 16.241], [-3.329, -7.185, 16.25], [-7.851, 2.79, 16.265], [-5.943, -5.365, 16.27], [-5.601, -2.174, 16.262], [-8.832, -6.72, 16.277], [-4.414, -8.669, 17.536], [-6.987, -6.882, 17.54], [-3.453, 0.828, 17.544], [-3.778, -2.326, 17.524], [-4.103, -5.51, 17.539], [-9.563, -5.043, 17.534], [-6.026, 2.642, 17.543], [-6.355, -0.518, 17.534], [-6.673, -3.683, 17.538], [-0.894, -0.963, 17.523], [-8.911, 1.295, 17.54], [-9.23, -1.873, 17.553], [-4.204, 2.512, 18.847], [-6.766, 4.324, 18.853], [-7.082, 1.148, 18.841], [-7.405, -2.02, 18.848], [-7.729, -5.195, 18.848], [-1.63, 0.701, 18.84], [-1.963, -2.47, 18.843], [-2.283, -5.644, 18.846], [-10.294, -3.383, 18.849], [-4.526, -0.663, 18.845], [-4.844, -3.837, 18.848], [-5.165, -7.009, 18.849], [-6.227, -8.51, 20.11], [-8.79, -6.697, 20.108], [-5.265, 1.004, 20.108], [-5.585, -2.168, 20.104], [-5.908, -5.333, 20.108], [-3.66, -10.322, 20.108], [-7.832, 2.822, 20.1], [-8.152, -0.348, 20.103], [-8.467, -3.524, 20.105], [-2.7, -0.802, 20.101], [-3.024, -3.975, 20.103], [-3.342, -7.146, 20.111], [-6.009, 2.675, 21.36], [-0.875, -0.944, 21.357], [-8.894, 1.321, 21.359], [-9.204, -1.854, 21.365], [-9.526, -5.025, 21.364], [-3.439, 0.866, 21.364], [-3.762, -2.309, 21.36], [-4.086, -5.476, 21.371], [-4.404, -8.651, 21.368], [-6.33, -0.501, 21.362], [-6.651, -3.663, 21.372], [-6.963, -6.833, 21.364], [-4.186, 2.528, 22.673], [-6.742, 4.35, 22.666], [-7.074, 1.167, 22.667], [-7.391, -1.99, 22.684], [-7.705, -5.157, 22.691], [-1.614, 0.721, 22.67], [-1.941, -2.456, 22.666], [-2.262, -5.62, 22.675], [-10.26, -3.331, 22.67], [-4.522, -0.645, 22.669], [-4.826, -3.81, 22.685], [-5.146, -6.976, 22.685]]}, "structure_relaxed_in_r2scan": {"lattice_angstrom": [[-7.693, 5.44, 0.0], [-3.846, -10.879, 0.0], [2.914, -4.264, 40.231]], "species": ["Ta", "Ta", "Ta", "Ta", "Ta", "Ta", "Ta", "Ta", "Ta", "Ta", "Ta", "Ta", "C", "C", "C", "C", "C", "C", "C", "C", "C", "C", "C", "C", "Ta", "Ta", "Ta", "Ta", "Ta", "Ta", "Ta", "Ta", "Ta", "Ta", "Ta", "Ta", "Si", "Si", "Si", "Si", "Si", "Si", "Si", "Si", "Si", "Si", "Si", "Si", "Si", "Si", "Si", "Si", "Si", "Si", "Si", "Si", "Si", "Si", "Si", "Si", "Si", "Si", "Si", "Si", "Si", "Si", "Si", "Si", "Si", "Si", "Si", "Si", "Si", "Si", "Si", "Si", "Si", "Si", "Si", "Si", "Si", "Si", "Si", "Si", "Si", "Si", "Si", "Si", "Si", "Si", "Si", "Si", "Si", "Si", "Si", "Si", "Si", "Si", "Si", "Si", "Si", "Si", "Si", "Si", "Si", "Si", "Si", "Si", "Si", "Si", "Si", "Si", "Si", "Si", "Si", "Si", "Si", "Si", "Si", "Si", "Si", "Si", "Si", "Si", "Si", "Si", "Si", "Si", "Si", "Si", "Si", "Si", "Si", "Si", "Si", "Si", "Si", "Si", "Si", "Si", "Si", "Si", "Si", "Si", "Si", "Si", "Si", "Si", "Si", "Si", "Si", "Si", "Si", "Si", "Si", "Si", "Si", "Si", "Ta", "Si", "Si", "Si", "Si", "Si", "Si", "Si", "Si", "Si", "Si", "Si", "Ta", "Ta", "Ta", "Ta", "Ta", "Ta", "Ta", "Ta", "Ta", "Ta", "Ta", "Ta", "C", "C", "C", "C", "C", "C", "C", "C", "C", "C", "C", "C", "Ta", "Ta", "Ta", "Ta", "Ta", "Ta", "Ta", "Ta", "Ta", "Ta", "Ta", "Ta", "C", "C", "C", "C", "C", "C", "C", "C", "C", "C", "C", "C", "Ta", "Ta", "Ta", "Ta", "Ta", "Ta", "Ta", "Ta", "Ta", "Ta", "Ta", "Ta", "C", "C", "C", "C", "C", "C", "C", "C", "C", "C", "C", "C", "Ta", "Ta", "Ta", "Ta", "Ta", "Ta", "Ta", "Ta", "Ta", "Ta", "Ta", "Ta", "C", "C", "C", "C", "C", "C", "C", "C", "C", "C", "C", "C"], "cartesian_positions_angstrom": [[-5.606, 3.486, -16.247], [-6.543, -6.037, -16.212], [-3.985, -7.875, -16.245], [-3.049, 1.677, -16.219], [-3.362, -1.498, -16.232], [-8.507, 2.11, -16.189], [-9.128, -4.246, -16.191], [-6.234, -2.874, -16.22], [-8.806, -1.052, -16.193], [-5.935, 0.299, -16.173], [-0.487, -0.174, -16.202], [-3.687, -4.66, -16.162], [-7.645, -7.544, -14.973], [-6.668, 1.952, -14.952], [-4.708, -6.194, -14.946], [-9.886, -2.593, -14.958], [-7.31, -4.367, -14.948], [-10.226, -5.755, -14.949], [-5.066, -9.359, -14.944], [-4.118, 0.143, -14.932], [-6.982, -1.185, -14.903], [-1.555, -1.658, -14.922], [-1.894, -4.844, -14.912], [-4.469, -3.022, -14.897], [-8.377, -5.925, -13.822], [-4.838, 1.836, -13.757], [-5.786, -7.689, -13.774], [-2.606, -3.137, -13.786], [-2.938, -6.39, -13.746], [-8.043, -2.708, -13.75], [-10.951, -4.066, -13.743], [-2.313, 0.012, -13.774], [-7.367, 3.612, -13.742], [-5.139, -1.404, -13.717], [-7.801, 0.493, -13.678], [-5.582, -4.574, -13.677], [-5.411, 3.691, -11.741], [-0.826, -0.787, -11.666], [-6.882, -6.056, -11.689], [-3.299, -1.343, -11.706], [-7.079, -8.496, -11.651], [-4.34, -8.267, -11.663], [-9.656, -2.945, -11.665], [-6.474, 1.594, -11.702], [-4.389, -5.902, -11.657], [-5.946, -2.799, -11.679], [-1.223, -3.153, -11.621], [-7.867, -1.187, -11.608], [-3.762, -0.17, -9.641], [-1.99, 1.469, -9.714], [-9.562, -4.084, -9.638], [-3.881, -10.794, -9.648], [-1.788, -4.121, -9.544], [-7.533, -5.276, -9.568], [-3.868, -5.192, -9.52], [-5.808, 1.033, -9.547], [-5.735, -3.772, -9.504], [-7.756, -0.254, -9.444], [-5.765, 2.694, -7.818], [-3.866, -6.768, -7.744], [-7.678, 4.095, -7.756], [-9.67, -2.761, -7.684], [-7.69, -6.781, -7.759], [-5.79, -8.129, -7.743], [-1.872, -2.72, -7.669], [-3.783, -1.356, -7.631], [-5.742, -2.62, -7.53], [-7.749, -1.46, -7.507], [-5.764, -4.12, -5.742], [-5.752, 1.396, -5.812], [-1.921, -4.077, -5.756], [-5.743, -9.494, -5.798], [-9.645, -4.098, -5.757], [-3.816, 0.04, -5.754], [-7.716, -5.454, -5.793], [0.001, -0.022, -5.786], [-3.834, -5.458, -5.777], [-7.689, 0.04, -5.727], [-3.846, -1.36, -3.846], [-7.693, -6.8, -3.846], [-7.693, 4.08, -3.846], [-3.846, -6.8, -3.846], [-7.693, -1.36, -3.846], [-5.77, -8.159, -3.846], [-5.77, -2.72, -3.846], [-9.616, -2.72, -3.846], [-1.923, -2.72, -3.846], [-5.77, 2.72, -3.846], [-5.77, -9.519, -1.923], [-5.77, -4.08, -1.923], [-9.616, -4.08, -1.923], [-1.923, -4.08, -1.923], [-5.77, 1.36, -1.923], [-3.846, -5.44, -1.923], [-3.846, 0.0, -1.923], [-7.693, 0.0, -1.923], [0.0, 0.0, -1.923], [-7.693, -5.44, -1.923], [-3.846, -6.8, 0.0], [-3.846, -1.36, 0.0], [-7.693, -1.36, 0.0], [-7.693, 4.08, 0.0], [-7.693, -6.8, 0.0], [-1.923, -2.72, 0.0], [-5.77, -8.159, 0.0], [-5.77, 2.72, 0.0], [-9.616, -2.72, 0.0], [-5.77, -2.72, 0.0], [-1.923, -4.08, 1.923], [-5.77, -9.519, 1.923], [-5.77, 1.36, 1.923], [-9.616, -4.08, 1.923], [-5.77, -4.08, 1.923], [0.0, 0.0, 1.923], [-3.846, -5.44, 1.923], [-7.693, -5.44, 1.923], [-7.693, 0.0, 1.923], [-3.846, 0.0, 1.923], [-7.693, 4.08, 3.846], [-3.846, -6.8, 3.846], [-7.693, -6.8, 3.846], [-7.693, -1.36, 3.846], [-3.846, -1.36, 3.846], [-9.616, -2.72, 3.846], [-1.923, -2.72, 3.846], [-5.77, -2.72, 3.846], [-5.77, 2.72, 3.846], [-5.77, -8.159, 3.846], [-9.63, -4.081, 5.774], [-1.91, -4.075, 5.774], [-5.787, -4.092, 5.762], [-5.778, 1.384, 5.794], [-5.759, -9.555, 5.748], [-7.678, 0.016, 5.751], [0.007, -0.039, 5.802], [-3.859, 0.012, 5.752], [-7.715, -5.444, 5.76], [-3.847, -5.426, 5.774], [-3.814, -1.393, 7.635], [-7.692, -6.857, 7.635], [-9.594, -2.646, 7.646], [-5.777, -8.181, 7.637], [-5.779, -2.683, 7.648], [-3.881, -6.818, 7.669], [-7.699, -1.299, 7.689], [-1.916, -2.737, 7.712], [-5.778, 2.694, 7.774], [-7.68, 4.1, 7.796], [-3.804, -0.054, 9.528], [-7.707, -5.506, 9.518], [-3.796, -10.62, 9.561], [-9.469, -3.968, 9.549], [-5.779, 1.271, 9.677], [-5.826, -9.427, 9.607], [-5.672, -3.917, 9.63], [-2.087, -4.121, 9.612], [-7.789, 0.025, 9.637], [-3.893, -5.644, 9.692], [-6.103, -5.409, 11.572], [-7.691, -1.175, 11.635], [-7.098, 4.858, 11.643], [-8.548, -6.552, 11.6], [-3.408, -0.901, 11.671], [-4.835, 1.972, 11.718], [-5.928, -8.144, 11.612], [-2.204, -2.983, 11.662], [-8.48, -3.459, 11.696], [-5.682, -2.536, 11.678], [-3.771, -6.865, 11.74], [-7.509, 2.545, 11.784], [-3.448, 0.845, 13.705], [-9.281, -1.859, 13.742], [-0.884, -0.993, 13.763], [-9.489, -5.016, 13.735], [-4.432, -8.628, 13.775], [-3.828, -2.338, 13.786], [-8.885, 1.35, 13.804], [-6.377, -0.567, 13.84], [-7.016, -6.836, 13.823], [-6.618, -3.711, 13.856], [-4.129, -5.497, 13.885], [-6.035, 2.657, 13.899], [-1.624, 0.715, 14.921], [-10.291, -3.382, 14.941], [-2.276, -5.629, 14.972], [-4.522, -0.656, 14.97], [-7.432, -2.006, 14.988], [-6.791, 4.353, 14.979], [-1.965, -2.493, 14.98], [-7.076, 1.125, 15.009], [-5.163, -7.029, 14.993], [-4.192, 2.497, 15.01], [-7.756, -5.195, 15.016], [-4.847, -3.821, 15.028], [-2.699, -0.813, 16.208], [-3.664, -10.327, 16.218], [-8.186, -0.349, 16.256], [-8.478, -3.507, 16.252], [-5.258, 0.985, 16.269], [-6.24, -8.525, 16.244], [-3.033, -3.996, 16.271], [-3.346, -7.164, 16.279], [-7.852, 2.801, 16.281], [-5.915, -5.353, 16.266], [-5.576, -2.181, 16.297], [-8.82, -6.684, 16.291], [-4.412, -8.661, 17.564], [-6.982, -6.86, 17.567], [-3.445, 0.849, 17.557], [-3.768, -2.308, 17.568], [-4.098, -5.489, 17.574], [-9.553, -5.025, 17.555], [-6.02, 2.664, 17.564], [-6.346, -0.501, 17.572], [-6.67, -3.677, 17.577], [-0.89, -0.943, 17.55], [-8.895, 1.311, 17.58], [-9.226, -1.861, 17.571], [-4.214, 2.521, 18.9], [-6.764, 4.344, 18.88], [-7.072, 1.176, 18.89], [-7.419, -2.0, 18.896], [-7.731, -5.2, 18.897], [-1.633, 0.717, 18.866], [-1.973, -2.469, 18.885], [-2.282, -5.636, 18.889], [-10.283, -3.38, 18.884], [-4.52, -0.65, 18.888], [-4.857, -3.822, 18.906], [-5.16, -6.99, 18.899], [-6.226, -8.509, 20.133], [-8.794, -6.691, 20.145], [-5.267, 1.012, 20.139], [-5.587, -2.161, 20.143], [-5.909, -5.329, 20.145], [-3.667, -10.315, 20.139], [-7.841, 2.829, 20.138], [-8.153, -0.346, 20.141], [-8.47, -3.518, 20.14], [-2.701, -0.803, 20.14], [-3.026, -3.97, 20.141], [-3.344, -7.152, 20.142], [-6.008, 2.687, 21.383], [-0.877, -0.946, 21.389], [-8.898, 1.298, 21.398], [-9.232, -1.857, 21.395], [-9.538, -5.025, 21.395], [-3.454, 0.866, 21.381], [-3.762, -2.309, 21.411], [-4.093, -5.474, 21.394], [-4.416, -8.657, 21.396], [-6.324, -0.496, 21.376], [-6.673, -3.674, 21.406], [-6.962, -6.836, 21.378], [-4.194, 2.518, 22.715], [-6.757, 4.346, 22.71], [-7.079, 1.173, 22.714], [-7.399, -2.003, 22.718], [-7.718, -5.172, 22.729], [-1.627, 0.719, 22.704], [-1.95, -2.469, 22.712], [-2.278, -5.628, 22.725], [-10.28, -3.36, 22.722], [-4.523, -0.65, 22.715], [-4.841, -3.818, 22.732], [-5.158, -6.986, 22.724]]}}, {"contact_face": "(110)", "contact_strains_percent": [-0.5, -0.5], "area_angstrom2": 41.8, "formula": "C19Si54Ta25", "electron_barrier_eV": 0.67, "hole_barrier_eV": 0.45, "interface_energy_J_per_m2": 1.21, "k_mesh": [6, 4, 1], "largest_force_eV_per_angstrom": 0.09, "relaxation_settled": true, "thickest_mixed_layer_angstrom": 0.8, "contact_atoms": 44, "contact_atoms_over_3.6_angstrom_from_the_semiconductors": 25, "structure_from_the_learned_potential": {"lattice_angstrom": [[0.0, 5.44, 0.0], [-7.693, 0.0, 0.0], [-3.422, 2.552, 38.037]], "species": ["C", "C", "C", "Ta", "Ta", "Ta", "Ta", "Ta", "C", "C", "Ta", "C", "Ta", "Ta", "Ta", "Si", "Si", "Si", "Si", "Si", "Si", "Si", "Si", "Si", "Si", "Si", "Si", "Si", "Si", "Si", "Si", "Si", "Si", "Si", "Si", "Si", "Si", "Si", "Si", "Si", "Si", "Si", "Si", "Si", "Si", "Si", "Si", "Si", "Si", "Si", "Si", "Si", "Si", "Si", "Si", "Si", "Si", "Si", "Si", "Si", "Si", "Si", "Si", "Si", "Si", "Si", "Si", "Ta", "Si", "Si", "Ta", "Ta", "Ta", "C", "C", "C", "Ta", "Ta", "C", "Ta", "Ta", "Ta", "Ta", "C", "C", "C", "Ta", "C", "Ta", "C", "Ta", "C", "Ta", "C", "Ta", "C", "Ta", "C"], "cartesian_positions_angstrom": [[-0.475, 2.418, -16.441], [-3.062, 0.581, -16.42], [-5.591, 4.23, -16.416], [-1.776, 4.22, -16.407], [-4.324, 2.393, -16.381], [-6.878, 0.61, -16.377], [-1.752, 1.512, -14.933], [-6.86, 3.35, -14.94], [-0.51, 5.121, -14.886], [-3.052, 3.3, -14.843], [-4.325, 5.114, -14.814], [-5.613, 1.5, -14.785], [-1.758, 4.228, -13.405], [-7.046, 0.66, -13.385], [-4.25, 2.295, -13.348], [-5.558, 4.283, -12.543], [-1.502, 1.923, -12.141], [-3.479, 0.082, -12.063], [-6.273, 2.277, -11.497], [-0.031, 4.21, -11.468], [-1.852, 1.35, -9.728], [-3.85, 0.107, -9.685], [-0.004, 5.394, -9.459], [-5.807, 1.345, -9.449], [-3.826, 4.093, -7.794], [-1.92, 2.713, -7.78], [-5.762, 2.76, -7.618], [-0.016, 4.054, -7.587], [-5.744, 1.348, -5.747], [-1.939, 1.38, -5.806], [-3.828, -0.023, -5.807], [-0.011, 0.03, -5.734], [-3.846, 4.08, -3.846], [0.0, 4.08, -3.846], [-1.923, 2.72, -3.846], [-5.77, 2.72, -3.846], [-1.923, 1.36, -1.923], [-5.77, 1.36, -1.923], [0.0, 0.0, -1.923], [-3.846, 0.0, -1.923], [0.0, 4.08, 0.0], [-3.846, 4.08, 0.0], [-5.77, 2.72, 0.0], [-1.923, 2.72, 0.0], [-5.77, 1.36, 1.923], [-1.923, 1.36, 1.923], [-3.846, 0.0, 1.923], [0.0, 0.0, 1.923], [-3.846, 4.08, 3.846], [0.0, 4.08, 3.846], [-1.923, 2.72, 3.846], [-5.77, 2.72, 3.846], [-1.93, 1.364, 5.777], [-5.771, 1.353, 5.768], [-0.004, -0.003, 5.77], [-3.851, -0.003, 5.776], [-7.683, 4.055, 7.676], [-1.938, 2.741, 7.693], [-5.767, 2.702, 7.697], [-3.873, 4.083, 7.712], [-1.909, 1.265, 9.527], [-7.696, 5.345, 9.626], [-5.828, 1.365, 9.642], [-3.871, 5.417, 9.659], [-6.272, 2.744, 11.588], [-1.806, 2.232, 11.643], [-3.225, 4.357, 11.692], [-0.422, 4.533, 12.098], [-3.979, 2.183, 12.824], [-6.254, 0.638, 12.87], [-5.218, 4.075, 13.77], [-2.534, 0.34, 13.79], [-0.166, 2.288, 13.823], [-1.387, 4.012, 13.862], [-3.908, 4.957, 15.244], [-6.472, 3.154, 15.258], [-5.185, 1.336, 15.258], [-0.014, 5.006, 15.273], [-1.359, 1.317, 15.323], [-2.624, 3.143, 15.346], [-5.181, 4.05, 16.818], [-0.034, 2.24, 16.852], [-2.66, 0.426, 16.853], [-1.322, 4.067, 16.838], [-6.434, 0.442, 16.853], [-3.946, 2.223, 16.882], [-0.056, 4.969, 18.425], [-1.341, 1.337, 18.433], [-5.194, 1.333, 18.448], [-6.467, 3.154, 18.447], [-2.627, 3.139, 18.432], [-3.914, 4.952, 18.453], [-0.07, 2.235, 20.041], [-1.336, 4.059, 20.025], [-5.189, 4.052, 20.024], [-6.483, 0.418, 20.04], [-2.612, 0.432, 20.018], [-3.898, 2.246, 20.041]]}, "structure_relaxed_in_r2scan": {"lattice_angstrom": [[0.0, 5.44, 0.0], [-7.693, 0.0, 0.0], [-3.41, 2.569, 38.112]], "species": ["C", "C", "C", "Ta", "Ta", "Ta", "Ta", "Ta", "C", "C", "Ta", "C", "Ta", "Ta", "Ta", "Si", "Si", "Si", "Si", "Si", "Si", "Si", "Si", "Si", "Si", "Si", "Si", "Si", "Si", "Si", "Si", "Si", "Si", "Si", "Si", "Si", "Si", "Si", "Si", "Si", "Si", "Si", "Si", "Si", "Si", "Si", "Si", "Si", "Si", "Si", "Si", "Si", "Si", "Si", "Si", "Si", "Si", "Si", "Si", "Si", "Si", "Si", "Si", "Si", "Si", "Si", "Si", "Ta", "Si", "Si", "Ta", "Ta", "Ta", "C", "C", "C", "Ta", "Ta", "C", "Ta", "Ta", "Ta", "Ta", "C", "C", "C", "Ta", "C", "Ta", "C", "Ta", "C", "Ta", "C", "Ta", "C", "Ta", "C"], "cartesian_positions_angstrom": [[-0.493, 2.402, -16.441], [-3.056, 0.586, -16.441], [-5.61, 4.222, -16.435], [-1.756, 4.218, -16.434], [-4.337, 2.395, -16.421], [-6.899, 0.608, -16.405], [-1.756, 1.524, -14.909], [-6.85, 3.346, -14.97], [-0.512, 5.121, -14.908], [-3.063, 3.291, -14.884], [-4.289, 5.124, -14.863], [-5.619, 1.496, -14.862], [-1.762, 4.228, -13.442], [-7.003, 0.617, -13.411], [-4.317, 2.279, -13.392], [-5.548, 4.262, -12.549], [-1.282, 1.993, -12.104], [-3.417, 0.18, -12.115], [-6.299, 2.259, -11.496], [-0.04, 4.245, -11.475], [-1.852, 1.37, -9.744], [-3.869, 0.091, -9.74], [-0.03, 5.374, -9.43], [-5.83, 1.325, -9.438], [-3.828, 4.099, -7.812], [-1.936, 2.699, -7.767], [-5.762, 2.758, -7.624], [-0.029, 4.028, -7.572], [-5.747, 1.347, -5.751], [-1.953, 1.366, -5.799], [-3.838, -0.033, -5.813], [-0.016, 0.028, -5.736], [-3.846, 4.08, -3.846], [0.0, 4.08, -3.846], [-1.923, 2.72, -3.846], [-5.77, 2.72, -3.846], [-1.923, 1.36, -1.923], [-5.77, 1.36, -1.923], [0.0, 0.0, -1.923], [-3.846, 0.0, -1.923], [0.0, 4.08, 0.0], [-3.846, 4.08, 0.0], [-5.77, 2.72, 0.0], [-1.923, 2.72, 0.0], [-5.77, 1.36, 1.923], [-1.923, 1.36, 1.923], [-3.846, 0.0, 1.923], [0.0, 0.0, 1.923], [-3.846, 4.08, 3.846], [0.0, 4.08, 3.846], [-1.923, 2.72, 3.846], [-5.77, 2.72, 3.846], [-1.926, 1.356, 5.773], [-5.776, 1.354, 5.769], [0.001, -0.012, 5.78], [-3.856, -0.001, 5.776], [-7.672, 4.068, 7.705], [-1.933, 2.758, 7.669], [-5.768, 2.682, 7.716], [-3.876, 4.073, 7.7], [-1.905, 1.312, 9.505], [-7.737, 5.346, 9.67], [-5.819, 1.31, 9.647], [-3.834, 5.4, 9.646], [-6.223, 2.71, 11.586], [-1.75, 2.278, 11.62], [-3.08, 4.387, 11.664], [-0.29, 4.517, 12.169], [-3.932, 2.257, 12.718], [-6.118, 0.714, 12.938], [-5.231, 4.062, 13.804], [-2.57, 0.387, 13.816], [-0.128, 2.288, 13.836], [-1.372, 4.047, 13.874], [-3.904, 4.961, 15.292], [-6.466, 3.171, 15.338], [-5.203, 1.324, 15.368], [-0.057, 4.998, 15.339], [-1.354, 1.334, 15.35], [-2.603, 3.161, 15.352], [-5.162, 4.059, 16.862], [-0.049, 2.254, 16.873], [-2.64, 0.448, 16.9], [-1.333, 4.072, 16.888], [-6.445, 0.443, 16.912], [-3.924, 2.241, 16.916], [-0.029, 4.983, 18.47], [-1.336, 1.342, 18.483], [-5.196, 1.35, 18.483], [-6.464, 3.156, 18.492], [-2.627, 3.142, 18.496], [-3.907, 4.967, 18.489], [-0.089, 2.231, 20.096], [-1.33, 4.065, 20.061], [-5.176, 4.069, 20.07], [-6.469, 0.434, 20.075], [-2.623, 0.427, 20.073], [-3.894, 2.256, 20.082]]}}], "notes_on_the_results": {"notes": ["the search could add or remove atoms at the chemical potentials given, as if from a reservoir, and the interface energy includes what that gained; had the two crystals been their only source, with pure elements left over, the same cells would give 1.80 J/m², or less if those elements reacted in turn"]}, "run_times": ["structure search with the learned potential PET-MAD, 6 runs (98 to 266 atoms): 386 to 1,106 s each on 16 vCPUs (AMD EPYC, Intel Xeon).", "r²SCAN relaxation in our DFT code, 3 runs (98 to 266 atoms): 97 to 1,558 s each on 16 vCPUs (AMD EPYC).", "r²SCAN single point in our DFT code (214 atoms): 1,138 s on 16 vCPUs (AMD EPYC).", "r²SCAN single point in our DFT code (266 atoms): 204 s on 60 vCPUs (Intel Xeon).", "r²SCAN single point in our DFT code (98 atoms): 66 s on 16 vCPUs (AMD EPYC)."]}